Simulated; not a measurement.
{"formula": "Ba2CaAmO6", "space_group": "P2_1/c", "property": "relaxed structure and formation energy", "method": {"name": "r²SCAN", "program": "dft", "known_error": "On compounds of Pa to Cm in our tests, with or without rVV10, it missed over 50 measured formation enthalpies by 0.07 to 0.08 eV per atom and 147 volumes by 2.2% on average."}, "notes": ["DFT took every step of the relaxation. No distortion of lower symmetry was looked for, except any that an order of spins or orbitals brings, so the crystal may be unstable against one.", "The values with spin–orbit coupling rest on a further run, with no atom moved and the spins started along c. All the others leave it out. With Pa to Cm we haven't tested the coupling's effect on the formation energy against measurement, and it can differ much between functionals and between programs.", "The hull is built from a list of measured and predicted phases of these elements, in the same method. Most of those were relaxed by a learned potential and then loosely by DFT, which in a few left the potential's cell as it was.", "In our tests the cohesive energies of Th to Cm missed by up to 1 eV per atom.", "The density takes Am's mass number as 243.", "A label such as O1 counts that element's sites, in the structure's order.", "Our list of phases has no other structure of this formula, so none was compared.", "Nearly all the compounds of Am from which the hull is built are copies of like elements' compounds, so a missing competing phase is likelier than usual.", "A partly filled 5f shell has several states in r²SCAN, and a calculation can end in one that is up to 0.1 eV per atom above the lowest, with another gap and another ranking of the magnetic orders. In our tests against measurement, r²SCAN bound trivalent americium too weakly, by about 0.8 eV for each Am atom, and tetravalent by 0.4. So it can make americium divalent where it really isn't.", "The moments on americium are the spins alone, without the orbital moment, which opposes the spin and is usually as large or larger. The real moments on americium, and their order, may be quite different, or they may vanish.", "Americium has no stable isotope, so this crystal is radioactive.", "r²SCAN can choose the wrong magnetic order, or give one to a crystal that really has none."], "caution": "Some of these results are doubtful; see the notes after them.", "structure": {"cell": {"a": 6.121, "b": 6.069, "c": 10.572, "beta": 125.16}, "sites": [["Ba", "4e", 0.2519, 0.0171, 0.75], ["Ca", "2a", 0, 0, 0], ["Am", "2d", 0.5, 0, 0.5], ["O", "4e", 0.1987, 0.01, 0.2626], ["O", "4e", 0.277, 0.7128, 0.0325], ["O", "4e", 0.3229, 0.2408, 0.0341]], "relaxed_in": "r²SCAN", "before_relaxation": {"source": "a guess, made by putting other elements into another crystal's structure, with its cell estimated from like compounds, by learned potentials and a fit to DFT's volumes", "left_out_as_compressed": true, "compared_with": "the relaxed cell, which is over 3% larger"}}, "values": {"formation_energy_eV_per_atom": -2.887, "energy_above_hull_meV_per_atom": 0, "cohesive_energy_eV_per_atom": 5.44, "band_gap_eV": 0.52, "gap_is_direct": false, "least_direct_gap_eV": 0.53, "density_g_per_cm3": 6.76, "volume_Å3_per_atom": 16.05, "magnetic_order": "ferromagnetic", "kind_of_order_is_decided_in_this_method": false, "net_moment_μB_per_formula_unit": 3.0, "formation_energy_with_spin_orbit_eV_per_atom": -2.973, "band_gap_with_spin_orbit_eV": 0.52, "dimensions_of_bonding": 3, "is_polar": false, "nearest_neighbours_Å": {"Am–O": 2.05, "Ca–O": 2.3, "Ba–O": 2.69}, "neighbours": {"Ba": "12 O at 2.69 to 3.47 Å [distorted BaO₁₂ cuboctahedron]", "Ca": "6 O (2 at 2.30 and 4 at 2.31 Å) [CaO₆ octahedron]", "Am": "6 O (2 at 2.05, 2 at 2.06 and 2 at 2.09 Å) [AmO₆ octahedron]", "O1": "1 Am at 2.09 Å, 1 Ca at 2.30 Å and 3 Ba (1 at 2.69, 1 at 2.90 and 1 at 3.23 Å)", "O2": "1 Am at 2.05 Å, 1 Ca at 2.31 Å and 4 Ba at 2.77 to 3.44 Å", "O3": "1 Am at 2.06 Å, 1 Ca at 2.31 Å and 3 Ba (1 at 2.76, 1 at 2.95 and 1 at 3.09 Å)"}, "shortest_distances_of_other_pairs_Å": {"Ba–Am": 3.64, "Ba–Ca": 3.64}, "lowest_mixture_of_other_formulas": [{"formula": "Ba3CaAm2O9", "space_group": "P-3m1", "share_of_atoms": 0.75, "formation_energy_eV_per_atom": -2.965, "structure_is_by_analogy": true}, {"formula": "BaO2", "space_group": "I4/mmm", "share_of_atoms": 0.15, "formation_energy_eV_per_atom": -2.087, "structure_is_from": "the Materials Project"}, {"formula": "CaO", "space_group": "Fm-3m", "share_of_atoms": 0.1, "formation_energy_eV_per_atom": -3.219, "structure_is_from": "the Materials Project"}], "energy_above_that_mixture_meV_per_atom": -28}, "notes_on_the_results": {"notes": ["Through its 12 O, Ba shares faces with 6 Ba, 4 Ca and 4 Am, and corners with 12 Ba. Through its 6 O, Ca shares faces with 8 Ba, and corners with 6 Am. Through its 6 O, Am shares faces with 8 Ba, and corners with 6 Ca.", "The formation energy is relative to bcc Ba, fcc Ca, distorted double hcp Am (antiferromagnetic in r²SCAN, unlike the real metal) and O₂ molecules.", "The relaxed crystal is itself among the listed phases, one built by analogy with a form of Ba₂CaUO₆.", "The magnetic order is undecided, since the lowest states are too close to rank with confidence.", "The gap depends on the order: in r²SCAN and on the same k-points, another state, with opposed spins and no net moment, has a gap that is 0.08 eV wider.", "The band gap is indirect, from a point near k = (0.22, 0, −0.3) to the zone-boundary point k = (0.5, 0, 0). Both edges of the gap belong to the majority spin. The least direct gap within one spin lies at the zone-boundary point k = (0.5, 0, 0). r²SCAN puts the filled 5f levels of americium too high and the empty ones too low, so the real gap may be much wider than r²SCAN's, as it was by 1.5 to 2 eV in our tests of three dioxides. Here k is in the reciprocal axes of the conventional cell.", "Spin–orbit coupling changes the gap by at most a third, and on average narrows the direct gaps by under a third of the least one, so the bands are taken not to be inverted by it."]}, "run_times": {"relaxation_and_ground_state": ["r²SCAN single point, 3 runs (20 atoms, spin-polarised): from 60 s (36 k-points, light settings) to 1.9 min (36 k-points) on 4 vCPUs (Intel Xeon), summing to 4.3 min.", "r²SCAN single point, 18 runs (spin-polarised): from 16 s (20 atoms, 36 k-points, light settings) to 3.9 min (40 atoms, 16 k-points, light settings) on 16 vCPUs, summing to 32 min.", "r²SCAN relaxation (20 atoms, 75 k-points, spin-polarised, 14 steps): 7.3 min on 16 vCPUs (Intel Xeon).", "r²SCAN single point with band energies, 4 runs (20 atoms, spin-polarised): from 30 s (36 k-points, bands at 18 k-points) to 2.4 min (108 k-points, bands at 141 k-points) on 16 vCPUs (Intel Xeon), summing to 5.8 min.", "r²SCAN+SOC single point with band energies, 2 runs (20 atoms, 36 k-points): 3.6 min (bands at 18 k-points) and 24 min (with a search for the band edges over many further k-points) on 16 vCPUs (Intel Xeon).", "Together these used 20 vCPU-hours."]}}